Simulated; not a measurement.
{"material": "amorphous Y₀.₈Sr₀.₂O₁.₀₂N₀.₂₅ on GaN", "family": "amorphous insulators on GaN and silicon carbide", "design": {"channel": "GaN", "host": "Y", "guest": "Sr", "share": 0.2, "nitrogen": 0.2}, "what": "one cell of amorphous Y₀.₈Sr₀.₂O₁.₀₂N₀.₂₅", "formula": "Sr9Y35N11O45", "method": "Quenched from the melt with the learned potential PET-MAD, which also gave the vibrations, and relaxed with its cell in r²SCAN (our DFT code). The gap with vibrations is from one snapshot, so its difference from the gap at rest is noisy. A gap is at Γ. It passes over one filled level for every 20 anions, and up to as many empty ones that are spread over fewer than ten atoms. The optical permittivity is from r²SCAN in VASP.", "check_against_measurements": {"summary": "Barriers for holes were compared with 18 photoemission values from three groups, mostly of simple oxides on GaN. A change of insulator within one group's values was 0.63 eV off, against 1.03 eV for predicting no change, but among the metal oxides alone it was hardly better than predicting no change. Barriers for electrons failed the same check (1.6 eV off, no better than no change), and oxynitrides, the interface's own dipole and the other properties are unchecked.", "properties": {"barrier for holes": {"bar": "missed, with an error in a change of 0.63 eV, where 0.5 was allowed and predicting no change gives 1.03", "least_change_taken_as_resolved": "0.65 eV"}}, "failed": {"barrier for electrons": "an error in a change of 1.63 eV, against a bar of 0.50 and 1.60 for predicting no change"}}, "known_limit": "Against 12 measured cases on GaN and SiC, ten of this method's conduction edges were within about 0.8 eV, as often high as low. MgO's was about 3 eV too low, and that of an oxide of Al and Ti 1.5 eV too high. So a change in the barrier for electrons between insulators was no better than predicting none.", "caveats": ["By our own rule, a cell is partly crystallised if its cations' strongest Bragg peak is over half a perfect crystal's. Glassy ones have 0.15 to 0.4 of it, and some lie between.", "The hybrid's gaps of these glasses can miss those of real films by about 2 eV either way. Silica's is 9.9 eV against a measured 8.9 (Afanas'ev and Stesmans, 2000), and MgO's barriers on GaN are 2.3 eV for holes and 0.1 for electrons, against a measured 1.2 and 2.8 (Supardan and colleagues, 2019)."], "quench_ps": 13.8, "partly_crystallised": false, "density_g_cm3": 4.74, "optical_permittivity_zz": 4.146, "gap_ev": {"r2scan": 2.405, "hse06": 3.111, "dielectric_dependent_pbe0": 3.76, "dielectric_dependent_pbe0_with_vibrations": 3.659}, "cations": {"Sr": {"anions_around": 5.444, "median_bond_angstrom": 2.571}, "Y": {"anions_around": 5.429, "median_bond_angstrom": 2.278}}, "largest_force_left_ev_angstrom": 0.045, "structure_from_learned_potential": {"lattice_angstrom": [[11.915, 0.0, 0.0], [0.0, 11.915, 0.0], [0.0, 0.0, 11.915]], "sites_fractional": [["Y", 0.1059, 0.1229, 0.5677], ["Y", 0.9525, 0.3544, 0.0718], ["O", 0.5287, 0.7207, 0.4372], ["Sr", 0.6677, 0.1914, 0.3023], ["Sr", 0.9419, 0.366, 0.3628], ["O", 0.3473, 0.116, 0.9503], ["Y", 0.6577, 0.4237, 0.5481], ["Sr", 0.1761, 0.8552, 0.2576], ["O", 0.6598, 0.194, 0.6168], ["O", 0.8736, 0.0008, 0.9329], ["Y", 0.0711, 0.1081, 0.2887], ["N", 0.4818, 0.1105, 0.2444], ["Y", 0.643, 0.723, 0.0647], ["Sr", 0.0384, 0.8551, 0.5251], ["O", 0.0131, 0.5354, 0.4703], ["O", 0.2417, 0.4295, 0.657], ["N", 0.1221, 0.9586, 0.6932], ["Y", 0.585, 0.0324, 0.5774], ["O", 0.3861, 0.8898, 0.8276], ["O", 0.9128, 0.5187, 0.2182], ["Y", 0.5498, 0.9703, 0.8685], ["Y", 0.198, 0.5777, 0.5353], ["Y", 0.0875, 0.798, 0.7885], ["N", 0.681, 0.7985, 0.2374], ["O", 0.9726, 0.9621, 0.2199], ["O", 0.6639, 0.9343, 0.7042], ["N", 0.7476, 0.5694, 0.0341], ["O", 0.3732, 0.8718, 0.2923], ["Y", 0.3368, 0.0582, 0.3559], ["O", 0.728, 0.0303, 0.4377], ["Y", 0.4198, 0.7228, 0.9094], ["O", 0.9144, 0.5004, 0.7569], ["Sr", 0.4411, 0.5786, 0.2984], ["O", 0.4737, 0.8987, 0.0415], ["Sr", 0.237, 0.368, 0.2558], ["Y", 0.3232, 0.3171, 0.5309], ["Y", 0.3012, 0.2382, 0.8134], ["Y", 0.8247, 0.163, 0.5352], ["O", 0.5483, 0.3661, 0.1111], ["Y", 0.0115, 0.1151, 0.8387], ["O", 0.3018, 0.4693, 0.4188], ["O", 0.1384, 0.2572, 0.8864], ["Y", 0.6978, 0.6731, 0.3929], ["Y", 0.1872, 0.6231, 0.0472], ["Y", 0.862, 0.3276, 0.7664], ["Y", 0.5356, 0.9309, 0.2107], ["O", 0.6924, 0.3865, 0.7374], ["O", 0.2947, 0.5362, 0.156], ["O", 0.4835, 0.3812, 0.6073], ["N", 0.6496, 0.8007, 0.8943], ["O", 0.4361, 0.3613, 0.8502], ["O", 0.2204, 0.7858, 0.9671], ["O", 0.3222, 0.3051, 0.0806], ["N", 0.0696, 0.2644, 0.1796], ["O", 0.3551, 0.6589, 0.6019], ["O", 0.9151, 0.7879, 0.6909], ["O", 0.047, 0.5115, 0.0006], ["Y", 0.8042, 0.924, 0.298], ["Sr", 0.5719, 0.7415, 0.6451], ["O", 0.2376, 0.2128, 0.3962], ["N", 0.414, 0.9619, 0.5239], ["Y", 0.803, 0.8659, 0.8155], ["O", 0.7948, 0.2898, 0.1585], ["N", 0.7236, 0.5996, 0.5758], ["O", 0.298, 0.5642, 0.8984], ["Y", 0.1849, 0.1855, 0.053], ["Y", 0.3684, 0.7953, 0.4629], ["Y", 0.5717, 0.2528, 0.7689], ["O", 0.6356, 0.511, 0.3326], ["Y", 0.9927, 0.9096, 0.0454], ["Y", 0.7732, 0.1387, 0.0262], ["O", 0.9742, 0.1696, 0.4265], ["O", 0.951, 0.7729, 0.9291], ["O", 0.2253, 0.0409, 0.1767], ["O", 0.484, 0.6332, 0.0597], ["O", 0.7192, 0.0387, 0.1775], ["O", 0.61, 0.1459, 0.939], ["O", 0.5149, 0.6208, 0.7947], ["Y", 0.0002, 0.6473, 0.3249], ["Y", 0.4729, 0.1975, 0.0785], ["O", 0.1149, 0.0169, 0.9714], ["N", 0.2637, 0.1767, 0.6467], ["Y", 0.9184, 0.6281, 0.0506], ["N", 0.8942, 0.2469, 0.9283], ["Y", 0.9101, 0.6158, 0.6168], ["O", 0.0522, 0.7235, 0.1542], ["Y", 0.2965, 0.9498, 0.0023], ["Y", 0.3985, 0.5085, 0.7209], ["Y", 0.7016, 0.4501, 0.1682], ["Sr", 0.7087, 0.5674, 0.8262], ["N", 0.951, 0.1872, 0.6738], ["O", 0.4799, 0.0938, 0.7355], ["O", 0.8832, 0.7614, 0.4004], ["O", 0.1672, 0.7233, 0.4132], ["Sr", 0.1107, 0.4737, 0.8074], ["O", 0.1023, 0.6533, 0.6809], ["O", 0.7709, 0.3167, 0.4494], ["Y", 0.4126, 0.4603, 0.0205], ["Y", 0.32, 0.9964, 0.6825], ["O", 0.1505, 0.9906, 0.4171]]}, "structure_after_r2scan": {"lattice_angstrom": [[12.095, 0.149, 0.169], [0.149, 11.887, 0.221], [0.169, 0.221, 11.641]], "sites_fractional": [["Y", 0.1073, 0.1213, 0.5644], ["Y", 0.9464, 0.3517, 0.0721], ["O", 0.5809, 0.8086, 0.4981], ["Sr", 0.657, 0.186, 0.3077], ["Sr", 0.9518, 0.3522, 0.3689], ["O", 0.3523, 0.1311, 0.9451], ["Y", 0.6559, 0.4222, 0.5291], ["Sr", 0.2017, 0.8323, 0.2544], ["O", 0.6267, 0.1914, 0.5636], ["O", 0.8936, 0.0033, 0.9417], ["Y", 0.0609, 0.0903, 0.2797], ["N", 0.4738, 0.1074, 0.239], ["Y", 0.6393, 0.7205, 0.0605], ["Sr", 0.0194, 0.8696, 0.501], ["O", 0.0107, 0.52, 0.4727], ["O", 0.2517, 0.4291, 0.673], ["N", 0.1233, 0.9559, 0.6782], ["Y", 0.5831, 0.0144, 0.5611], ["O", 0.3866, 0.8916, 0.8339], ["O", 0.9011, 0.5081, 0.2196], ["Y", 0.5598, 0.9736, 0.8683], ["Y", 0.1911, 0.5792, 0.5244], ["Y", 0.0783, 0.7937, 0.7636], ["N", 0.6795, 0.7912, 0.2329], ["O", 0.9694, 0.9512, 0.2141], ["O", 0.69, 0.9605, 0.7064], ["N", 0.7419, 0.5624, 0.0361], ["O", 0.3962, 0.8173, 0.3009], ["Y", 0.3246, 0.066, 0.3557], ["O", 0.7352, 0.0225, 0.43], ["Y", 0.4057, 0.726, 0.9208], ["O", 0.9048, 0.503, 0.7643], ["Sr", 0.4283, 0.5923, 0.2827], ["O", 0.4817, 0.8963, 0.0426], ["Sr", 0.2303, 0.3678, 0.2578], ["Y", 0.3237, 0.3181, 0.5358], ["Y", 0.2928, 0.2686, 0.8154], ["Y", 0.8148, 0.1532, 0.5372], ["O", 0.5444, 0.3723, 0.1215], ["Y", 0.0197, 0.1234, 0.8438], ["O", 0.296, 0.4663, 0.4171], ["O", 0.1318, 0.2721, 0.8945], ["Y", 0.6919, 0.6867, 0.4063], ["Y", 0.175, 0.6221, 0.048], ["Y", 0.8676, 0.326, 0.7573], ["Y", 0.5384, 0.9282, 0.2126], ["O", 0.6986, 0.3548, 0.7188], ["O", 0.2855, 0.5388, 0.1568], ["O", 0.4826, 0.3838, 0.6065], ["N", 0.6746, 0.8115, 0.8952], ["O", 0.4466, 0.3692, 0.8504], ["O", 0.2294, 0.7962, 0.0212], ["O", 0.3216, 0.3121, 0.0788], ["N", 0.0661, 0.2598, 0.1826], ["O", 0.35, 0.6541, 0.5823], ["O", 0.9132, 0.7904, 0.6809], ["O", 0.0379, 0.5119, 0.0034], ["Y", 0.8001, 0.9197, 0.2878], ["Sr", 0.6302, 0.7491, 0.6879], ["O", 0.2307, 0.2167, 0.4098], ["N", 0.3994, 0.9837, 0.5175], ["Y", 0.8221, 0.8848, 0.8189], ["O", 0.786, 0.2846, 0.1552], ["N", 0.7233, 0.5888, 0.5833], ["O", 0.2907, 0.5791, 0.8976], ["Y", 0.1897, 0.1908, 0.0559], ["Y", 0.4055, 0.8059, 0.4847], ["Y", 0.5598, 0.246, 0.738], ["O", 0.6211, 0.5233, 0.3497], ["Y", 0.0213, 0.8989, 0.0427], ["Y", 0.7748, 0.1382, 0.0242], ["O", 0.9658, 0.1378, 0.4276], ["O", 0.9695, 0.7732, 0.9227], ["O", 0.2302, 0.0351, 0.1768], ["O", 0.4803, 0.6332, 0.0677], ["O", 0.7084, 0.0368, 0.1767], ["O", 0.6137, 0.1419, 0.9348], ["O", 0.5126, 0.6263, 0.8058], ["Y", 0.985, 0.6394, 0.3239], ["Y", 0.4775, 0.2044, 0.0714], ["O", 0.1301, 0.0269, 0.9682], ["N", 0.2548, 0.1837, 0.6628], ["Y", 0.9077, 0.629, 0.0469], ["N", 0.8948, 0.2495, 0.9258], ["Y", 0.9061, 0.6138, 0.613], ["O", 0.0389, 0.7168, 0.1533], ["Y", 0.3071, 0.9623, 0.0054], ["Y", 0.4024, 0.5218, 0.7135], ["Y", 0.7006, 0.4495, 0.1827], ["Sr", 0.6948, 0.5246, 0.8352], ["N", 0.9505, 0.1836, 0.6683], ["O", 0.4893, 0.0787, 0.7255], ["O", 0.8688, 0.7515, 0.4069], ["O", 0.1305, 0.7154, 0.4053], ["Sr", 0.1002, 0.4784, 0.8087], ["O", 0.095, 0.642, 0.6735], ["O", 0.778, 0.3139, 0.4415], ["Y", 0.4139, 0.4638, 0.0203], ["Y", 0.3199, 0.0081, 0.69], ["O", 0.1567, 0.984, 0.4024]]}, "run_times": ["r²SCAN and HSE06 on the channel's crystal in our DFT code (4 atoms): 11 s on 16 vCPUs (Intel Xeon).", "melt, quench and vibrations of the glass with PET-MAD, 6 runs (100 atoms): 846 to 2,064 s each on 4 vCPUs (AMD EPYC, Intel Xeon).", "r²SCAN relaxation of the glass in our DFT code, 6 runs (100 atoms): 187 to 1,008 s each on 16 vCPUs (Intel Xeon).", "levels of the glass in our DFT code, once with HSE06 and twice with dielectric-dependent PBE0, 6 runs (100 atoms): 358 to 815 s each on 16 vCPUs (Intel Xeon).", "melt and quench of the insulator on the channel with PET-MAD, 10 runs (281 atoms): 1,152 to 2,495 s each on 16 vCPUs (AMD EPYC, Intel Xeon).", "r²SCAN relaxation of the stack in our DFT code, 10 runs (371 atoms): 714 to 1,581 s each on 16 vCPUs (Intel Xeon)."]}